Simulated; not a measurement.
{"conductor": "CoSi2 (fluorite)", "grain_boundary": "asymmetric 50.1° boundary (2 -3 0)/(-2 8 -7) (Σ39)", "series": ["Asymmetric high-angle grain boundaries in CoSi2 (fluorite)", "The asymmetric 50.1° boundary (2 -3 0)/(-2 8 -7) (Σ39) in cubic conductors"], "method_of_the_energies": "Plane-wave PAW DFT in our DFT code, at 0 K, without vibrations or spin–orbit coupling. The periodic cell has 396 atoms, and two boundaries about 16 Å apart, which an inversion makes alike. r²SCAN relaxed its atoms (to 0.015 eV/Å, on a coarser mesh, and without the program's test for saddles) and its third vector. The energies are single points on a mesh of 14 k-points in the whole zone, in a single layer along the normal, with a Gaussian smearing of 0.15 eV extrapolated to none, and with the search for lower electronic states on. Those in PBEsol and RPBE are on r²SCAN's structures, scaled evenly to each method's own bulk volume. The plane waves fade out smoothly around 510 eV in r²SCAN, 450 eV in PBEsol and 450 eV in RPBE. The boundary's energy is the excess over the perfect crystal, on the same k-points in the plane, so that much of their error cancels.", "method_of_the_resistance": "Landauer transmission at zero bias between two semi-infinite perfect crystals, from plane-wave PAW DFT in our DFT code, in r²SCAN, PBEsol and LAK (the meta-GGA of Lebeda, Aschebrock and Kümmel), all on one structure. The junction's potential comes from a slab of 568 atoms, with about 15 Å or more of each crystal, k-points that span 38 Å or more, a Gaussian smearing of 0.1 eV and no search for lower electronic states. Each crystal's potential comes from a bulk run of its own. The plane waves fade out smoothly around 510 eV in r²SCAN, 390 eV in PBEsol and 570 eV in LAK. The conductance per area, G, is averaged over the electrons' energies at 300 K, with the atoms at rest, and is summed over 32 inequivalent k-points in r²SCAN, on a fixed mesh of 10×6. With G₁ and G₂ the perfect crystals' ballistic conductances, the specific resistance is 1/G − (1/G₁ + 1/G₂)/2, a formula that takes the arriving electrons' directions to be randomised. 1 fΩ m² is 10⁻¹⁵ Ω m². The junction is one boundary of the periodic cell, cut midway to the next on each side, and not relaxed again. The program's second, refined self-consistent run was left out.", "structure_found_by": "Learned potentials only proposed the structures. 4 independent searches, and one more from their best, made 6,029 trials on the learned PET-MAD-XS, many with annealing, that varied the grains' slide and the boundary's number of atoms, and exchanged unlike atoms, at the crystal's own composition. The learned PET-MAD ranked the best, and another learned potential annealed the lowest again. r²SCAN relaxed 26 candidates, and this is the lowest that ended soundly, as the relaxation's mesh ranked them. No larger repeat was tried, and the search kept the boundary to a layer about 10 Å thick.", "tests": "These tests began from our usual meshes, which have a single layer of k-points along the normal. We tested one randomly drawn high-angle boundary in each of nine conductors, in r²SCAN. Grains about 1.7 times as thick changed the energy by at most 3%. Outside MoSi2, they changed the resistance by 4% in Cu and by under 2% in the rest. In six, 18 Å of each crystal in place of 11, and a finer sum over k-points, each changed the resistance by under 1%. MoSi2's changed by 7% with a longer slab and by 2% with a finer sum. Searches twice as long, from other seeds, changed the energy by at most 1.9% for eight boundaries in elemental metals and eight in compounds, but two of their resistances by 5 and 9%. For one boundary each in CoAl, RhAl, IrAl, NiSi and NiSi2, 22 Å of each crystal in place of 15 changed the resistance by at most 0.4%, though a crystal's potential had strayed by up to 0.5 eV. On 15 ordered grain boundaries in 11 conductors, 25 Å of each crystal in the slab changed the resistance by at most 0.5%. As a second code, SIESTA with TBtrans repeated 21 of our smaller general boundaries and faults in PBEsol, on the same structures and by the same formula. Of those, 9 had guests, and all were drawn at random. Our DFT code's whole resistance differed from SIESTA's by a median 0.9%, and by at most 19%.", "lab_check": "We found no usable measurement of the resistance of a boundary or fault in such a compound. On elemental metals' clean boundaries this method missed its lab check, as in earlier studies, since real polycrystals resisted up to several times as much. These energies haven't been compared with measurements.", "geometry": {"chosen": "At random, from the boundaries with unlike planes on the two sides that fit a small periodic cell, are turned by over 15° and lie over 10° from a symmetric one, leaving out those near Σ3 to Σ11. It stands for a general boundary, but isn't a draw from a real film's.", "lower grain": {"plane": "(2 -3 0)", "along_x": "[3 2 1]"}, "upper grain": {"plane": "(-2 8 -7)", "along_x": "[-3 1 2]"}, "disorientation_deg": 50.1, "that_smallest_equivalent_rotation's_axis_from_the_boundary's_normal_deg": 90, "sigma": 39, "largest_strain_of_either_grain_in_the_plane_percent": 0.0, "r²SCAN_lattice_constants_A": [5.316, 5.316, 5.316]}, "doubts": ["Some of these results are doubtful; see the notes after them."], "energy_J_m2": {"r²SCAN": 1.4, "PBEsol": 1.28, "RPBE": 1.12}, "resistance": {"r²SCAN": {"specific_resistance_fOhm_m2": 2.05, "conductance_per_fOhm_m2": 0.3042, "perfect_crystal's_ballistic_conductance_per_fOhm_m2": {"lower grain": 0.803, "upper grain": 0.807}, "percent_of_channels_reflected": {"lower grain": 62.1, "upper grain": 62.3}, "percent_that_must_reflect_for_want_of_a_channel_at_the_same_wavevector_of_this_cell": {"lower grain": 4.0, "upper grain": 4.0}, "change_in_the_resistance_on_every_other_k_point_percent": 1.4}, "PBEsol": {"specific_resistance_fOhm_m2": 1.95, "conductance_per_fOhm_m2": 0.3143, "perfect_crystal's_ballistic_conductance_per_fOhm_m2": {"lower grain": 0.807, "upper grain": 0.813}, "percent_of_channels_reflected": {"lower grain": 61.1, "upper grain": 61.3}, "percent_that_must_reflect_for_want_of_a_channel_at_the_same_wavevector_of_this_cell": {"lower grain": 4.0, "upper grain": 5.0}, "change_in_the_resistance_on_every_other_k_point_percent": 1.4}, "LAK": {"specific_resistance_fOhm_m2": 2.14, "conductance_per_fOhm_m2": 0.2946, "perfect_crystal's_ballistic_conductance_per_fOhm_m2": {"lower grain": 0.798, "upper grain": 0.8}, "percent_of_channels_reflected": {"lower grain": 63.1, "upper grain": 63.2}, "percent_that_must_reflect_for_want_of_a_channel_at_the_same_wavevector_of_this_cell": {"lower grain": 4.0, "upper grain": 4.0}, "change_in_the_resistance_on_every_other_k_point_percent": 0.9}}, "its_range_across_methods_as_percent_of_their_mean": 9.5, "resistivity_that_one_such_boundary_across_a_line_every_10_nm_would_add_uOhm_cm": {"r²SCAN": 20.5, "PBEsol": 19.5, "LAK": 21.4}, "resistance_over_that_of_a_wall_that_scatters_every_electron_at_random": {"r²SCAN": 1.6, "PBEsol": 1.6, "LAK": 1.7}, "copper_by_the_same_methods": {"of": "the same boundary", "specific_resistance_fOhm_m2": {"r²SCAN": 0.241, "PBEsol": 0.239, "LAK": 0.248}, "this_one's_over_that": {"r²SCAN": 8.5, "PBEsol": 8.2, "LAK": 8.6}}, "another_form_of_this_boundary": {"about": "In r²SCAN, the highest form on which one of the searches ended, as the relaxation's mesh ranked them.", "energy_J_m2": 1.45, "specific_resistance_fOhm_m2": 2.1}, "the_boundary": {"about": "In r²SCAN, against the perfect crystal with as many atoms. An atom is disturbed if its dozen or so nearest neighbours lie, as a root mean square, over 0.23 Å from their places on either side, where one of the wrong element counts as missing.", "repeat's_area_A2": 152.8, "excess_volume_A3_per_A2": 0.19, "disturbed_atoms_per_nm2": 60.2, "thickness_of_their_layer_A": 9.3, "change_in_pairs_within_2.48_A_per_nm2": {"Si–Si": 12.4, "Si–Co": -20.3, "Co–Co": 0.0}, "shortest_distances_A": {"Si–Si": {"here": 2.31, "in_the_bulk": 2.66}, "Si–Co": {"here": 2.14, "in_the_bulk": 2.3}, "Co–Co": {"here": 2.53, "in_the_bulk": 3.76}}, "roomiest_hole's_distance_to_its_atoms_A": {"here": 2.36, "in_the_bulk": 2.3}}, "structure": {"repeat_in_the_plane_A": [[9.9445, 0.0, 0.0], [4.2619, 15.3666, 0.0]], "lower_crystal": {"fills_the_heights_below_A": -0.184, "vectors_A": [[1.4206, 5.1222, 0.0], [-8.5239, 5.1222, 0.0], [-3.5516, 0.985, 0.7371]], "atoms_A": [["Co", 3.907, 3.054, 0.369], ["Si", 6.038, 3.842, 0.0], ["Si", 10.3, 5.418, -0.737]]}, "atoms_between_A": [["Si", 5.323, 1.272, -0.004], ["Si", 8.173, 11.549, -0.001], ["Si", 7.459, 8.96, 0.0], ["Si", 6.748, 6.407, 0.0], ["Si", 6.033, 3.818, 0.001], ["Si", 8.884, 14.095, 0.004], ["Co", 3.894, 3.037, 0.358], ["Co", 6.748, 13.312, 0.363], ["Co", 5.328, 8.182, 0.374], ["Si", 1.761, 2.247, 0.718], ["Si", 5.324, 15.079, 0.721], ["Si", 2.478, 4.808, 0.729], ["Si", 3.193, 7.4, 0.733], ["Si", 4.616, 12.524, 0.734], ["Si", 3.913, 9.965, 0.741], ["Co", 11.719, 9.172, 1.1], ["Co", 10.296, 4.023, 1.114], ["Co", 13.149, 14.292, 1.153], ["Si", 9.587, 8.395, 1.453], ["Si", 8.878, 5.796, 1.46], ["Si", 10.303, 10.948, 1.48], ["Si", 8.165, 3.233, 1.488], ["Si", 11.013, 13.497, 1.497], ["Si", 7.466, 0.696, 1.501], ["Co", 6.743, 5.018, 1.825], ["Co", 8.159, 10.163, 1.827], ["Co", 9.592, 15.27, 1.848], ["Si", 4.609, 4.238, 2.188], ["Si", 3.89, 1.663, 2.202], ["Si", 5.323, 6.799, 2.209], ["Si", 6.025, 9.374, 2.214], ["Si", 7.454, 14.49, 2.217], ["Si", 6.749, 11.944, 2.223], ["Co", 3.187, 6.004, 2.552], ["Co", 1.748, 0.88, 2.577], ["Co", 4.614, 11.163, 2.584], ["Si", 12.43, 10.361, 2.925], ["Si", 11.718, 7.778, 2.93], ["Si", 11.008, 5.207, 2.955], ["Si", 10.301, 2.669, 2.97], ["Si", 13.143, 12.931, 3.008], ["Si", 9.586, 0.069, 3.023], ["Co", 9.582, 7.002, 3.277], ["Co", 11.004, 12.12, 3.345], ["Co", 8.186, 1.866, 3.369], ["Si", 8.145, 8.751, 3.638], ["Si", 7.443, 6.224, 3.643], ["Si", 8.863, 11.34, 3.658], ["Si", 6.744, 3.635, 3.661], ["Si", 6.041, 1.08, 3.685], ["Si", 9.597, 13.913, 3.705], ["Co", 4.614, 2.86, 4.025], ["Co", 6.014, 7.99, 4.067], ["Co", 7.466, 13.135, 4.094], ["Si", 3.89, 7.188, 4.388], ["Si", 2.476, 2.08, 4.395], ["Si", 3.191, 4.635, 4.398], ["Si", 5.319, 12.33, 4.42], ["Si", 4.627, 9.78, 4.423], ["Si", 6.017, 14.889, 4.437], ["Co", 2.484, 8.98, 4.763], ["Co", 1.063, 3.84, 4.848], ["Co", 3.89, 14.066, 4.977], ["Si", 9.597, 5.621, 5.094], ["Si", 10.274, 8.197, 5.12], ["Si", 10.982, 10.718, 5.149], ["Si", 11.694, 13.234, 5.198], ["Si", 8.209, 0.531, 5.213], ["Si", 8.875, 3.039, 5.233], ["Co", 7.46, 4.835, 5.469], ["Co", 8.782, 9.934, 5.478], ["Co", 10.338, 15.082, 5.569], ["Si", 4.608, 1.507, 5.831], ["Si", 5.327, 4.062, 5.848], ["Si", 6.043, 6.622, 5.889], ["Si", 7.446, 11.786, 5.895], ["Si", 6.72, 9.124, 5.924], ["Si", 8.181, 14.304, 5.947], ["Co", 3.884, 5.818, 6.24], ["Co", 2.496, 0.725, 6.241], ["Co", 5.326, 10.99, 6.307], ["Si", 3.212, 10.144, 6.557], ["Si", 2.521, 7.622, 6.603], ["Si", 1.048, 2.516, 6.689], ["Si", 1.802, 4.976, 6.703], ["Si", 0.326, 0.011, 6.712], ["Si", 3.73, 12.683, 6.775], ["Co", 10.364, 6.78, 6.924], ["Co", 11.611, 11.751, 7.122], ["Si", 8.219, 6.116, 7.16], ["Si", 9.422, 11.071, 7.175], ["Co", 8.881, 1.715, 7.215], ["Si", 6.726, 1.063, 7.219], ["Si", 10.443, 13.768, 7.348], ["Si", 7.422, 3.557, 7.366], ["Si", 8.954, 8.582, 7.419], ["Co", 5.28, 2.714, 7.754], ["Co", 6.811, 7.745, 7.843], ["Si", 3.182, 2.031, 7.951], ["Co", 8.206, 13.046, 7.957], ["Si", 6.075, 12.189, 7.968], ["Si", 4.582, 7.033, 7.972], ["Si", 5.42, 9.583, 8.069], ["Si", 6.564, 14.852, 8.114], ["Si", 3.948, 4.515, 8.115], ["Co", 3.155, 8.913, 8.464], ["Si", 10.178, 5.492, 8.775], ["Co", 1.715, 3.649, 8.813], ["Si", 11.161, 7.708, 8.829], ["Co", 10.428, 9.854, 8.894], ["Si", 9.428, 3.077, 8.928], ["Co", 12.288, 13.236, 9.06], ["Co", 7.847, 5.135, 9.08], ["Si", 10.215, 12.105, 9.083], ["Co", 0.091, 0.049, 9.149], ["Si", 7.727, 0.143, 9.174], ["Si", 12.426, 10.887, 9.196], ["Si", 5.454, 1.156, 9.323], ["Si", 4.56, 13.252, 9.556], ["Si", 6.259, 3.659, 9.806], ["Si", 1.925, 1.276, 9.831], ["Co", 5.014, 5.801, 9.871], ["Si", 8.258, 14.833, 9.952], ["Co", 6.645, 9.419, 10.047], ["Si", 4.663, 8.351, 10.059], ["Si", 6.781, 11.734, 10.168], ["Si", 6.917, 7.109, 10.206], ["Si", 2.969, 4.982, 10.265], ["Si", 8.818, 10.342, 10.481], ["Co", 8.778, 12.754, 10.562], ["Si", 10.879, 13.628, 10.862], ["Co", 11.068, 6.383, 10.87], ["Si", 8.999, 1.249, 10.919], ["Co", 8.54, 3.433, 10.949], ["Co", 6.784, 1.606, 10.962], ["Si", 8.835, 5.703, 10.984], ["Si", 10.862, 8.853, 10.995], ["Co", 3.081, 9.62, 11.168], ["Si", 10.731, 4.081, 11.192], ["Si", 13.02, 12.034, 11.246], ["Si", 5.103, 14.965, 11.455], ["Si", 3.037, 7.333, 11.572], ["Co", 5.232, 12.683, 11.608], ["Si", 5.25, 10.376, 11.677], ["Co", 2.909, 0.559, 11.744], ["Si", 2.952, 2.828, 11.777], ["Co", 5.063, 3.7, 11.861], ["Si", 7.284, 13.603, 12.051], ["Si", 5.302, 5.954, 12.115], ["Si", 7.361, 8.95, 12.218], ["Si", 5.003, 1.344, 12.25], ["Co", 7.437, 6.686, 12.452], ["Si", 9.467, 12.006, 12.548], ["Si", 7.243, 4.353, 12.557], ["Co", 9.504, 9.699, 12.585], ["Si", 9.578, 7.417, 12.684], ["Si", 11.499, 15.226, 12.692], ["Co", 11.609, 12.874, 12.825], ["Si", 11.628, 10.546, 12.909], ["Si", 9.352, 2.827, 13.019], ["Co", 9.399, 0.511, 13.035], ["Si", 1.631, 5.915, 13.221], ["Si", 3.804, 13.594, 13.234], ["Co", 1.549, 3.619, 13.323], ["Si", 3.758, 9.07, 13.424], ["Si", 1.569, 1.322, 13.48], ["Co", 3.774, 6.761, 13.581], ["Si", 3.722, 4.45, 13.693], ["Si", 5.91, 12.109, 13.734], ["Co", 5.897, 9.816, 13.79], ["Si", 7.952, 15.216, 13.899], ["Si", 5.929, 7.54, 13.984], ["Co", 8.032, 12.92, 14.091], ["Si", 5.798, 2.964, 14.125], ["Si", 8.045, 10.59, 14.184], ["Co", 5.812, 0.668, 14.273], ["Si", 10.161, 13.721, 14.439], ["Si", 8.039, 5.987, 14.529], ["Co", 7.943, 3.683, 14.592], ["Si", 7.986, 1.391, 14.678], ["Si", 10.16, 9.09, 14.705], ["Co", 10.178, 6.783, 14.803], ["Si", 12.271, 12.204, 14.933], ["Si", 10.115, 4.474, 14.957], ["Co", 12.285, 9.91, 15.007], ["Si", 4.44, 15.257, 15.165], ["Si", 2.355, 7.601, 15.193], ["Co", 4.47, 12.961, 15.316], ["Si", 4.477, 10.669, 15.404], ["Si", 2.31, 2.991, 15.423], ["Co", 2.312, 0.687, 15.529], ["Si", 4.47, 6.103, 15.685], ["Si", 6.593, 13.753, 15.7], ["Co", 4.444, 3.798, 15.765], ["Si", 6.595, 9.19, 15.909], ["Si", 4.425, 1.495, 15.923], ["Co", 6.607, 6.891, 16.07], ["Si", 6.567, 4.593, 16.178], ["Si", 8.711, 12.247, 16.188], ["Co", 8.731, 9.945, 16.288], ["Si", 6.544, -0.01, 16.384], ["Si", 8.763, 7.643, 16.433]], "upper_crystal": {"fills_the_heights_above_A": 16.47, "vectors_A": [[-9.9445, 0.0, 0.0], [-4.2619, -15.3666, 0.0], [2.131, 3.0865, 0.2457]], "atoms_A": [["Co", 6.588, -2.323, 16.531], ["Si", 6.588, -0.025, 16.408], ["Si", 6.588, 4.572, 16.163]]}}, "notes_on_the_results": {"doubts": ["Fewer than two of the independent searches ended on a form that r²SCAN puts within 0.03 J/m² of this one, so a lower one may well exist."]}, "run_times": ["r²SCAN relaxation of the bulk, in our DFT code (3 atoms): 9 s on 16 vCPUs (AMD EPYC).", "search for the boundary's low forms, on the learned potentials PET-MAD-XS and PET-MAD, 5 runs: 9,232 to 9,561 s each on 32 vCPUs (AMD EPYC, Intel Xeon).", "anneals by molecular dynamics, and relaxations with a learned potential, and not DFT, 3 runs (384 to 396 atoms): 455 to 1,184 s each on one shared H100.", "r²SCAN relaxation of a form of the boundary, in our DFT code, 26 runs (378 to 396 atoms): 17 to 36 s each on one H100.", "r²SCAN single points of the grains' perfect crystals, in our DFT code (3 atoms): 11 s on one H100.", "r²SCAN single point of the bicrystal, in our DFT code (396 atoms): 1,929 s on 32 vCPUs (AMD EPYC).", "r²SCAN single points of the grains' perfect crystals, in our DFT code (3 atoms): 103 s on 16 vCPUs (AMD EPYC).", "PBEsol relaxation of the bulk, in our DFT code (3 atoms): 7 s on 16 vCPUs (AMD EPYC).", "PBEsol single point of the bicrystal, in our DFT code (396 atoms): 37 s on one H100.", "PBEsol single points of the grains' perfect crystals, in our DFT code (3 atoms): 29 s on 16 vCPUs (AMD EPYC).", "RPBE relaxation of the bulk, in our DFT code (3 atoms): 10 s on 16 vCPUs (AMD EPYC).", "RPBE single point of the bicrystal, in our DFT code (396 atoms): 39 s on one H100.", "RPBE single points of the grains' perfect crystals, in our DFT code (3 atoms): 52 s on 16 vCPUs (AMD EPYC 9755).", "r²SCAN transmission in our DFT code, 2 runs (562 to 568 atoms): 659 to 699 s each on one H100.", "PBEsol transmission in our DFT code (568 atoms): 299 s on one H100.", "LAK transmission in our DFT code (568 atoms): 893 s on one H100.", "r²SCAN single point of the bicrystal, in our DFT code (381 atoms): 186 s on one H100."]}